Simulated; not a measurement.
{"step": "IrCl3* + Si(CH3)3* → IrCl2* + SiCl(CH3)3*", "face": "Ir(111)", "about": "Part of a network of reactions for the thermal atomic layer deposition of Ir on itself. The slab was cut from the crystal at rev-vdW-DF2's lattice (a = 3.859 Å), and is 11.1 Å thick, with its lowest 67% of atoms held. In rev-vdW-DF2's tests of this slab with Cl, CO and an adatom, a finer k-mesh than the energies' moved an energy of adsorption by up to 0.02 eV (1.0%), a wider cell (where the site was the same) by 0.05 eV (2.3%), and more held layers by 0.06 eV (2.9%), where the percentages are of those energies' mean size.", "method": "Plane-wave PAW DFT in our DFT code. rev-vdW-DF2 made the structures and vibrations, from starts that learned potentials proposed, and r²SCAN+rVV10, optB88-vdW and RPBE are single points on those structures. optB88-vdW is close kin to rev-vdW-DF2, so their agreement shows little, and RPBE has no dispersion, so it binds large fragments too weakly. A star marks what is adsorbed. Each fragment is alone in its cell on a clean face, where a film that grows is crowded and rough. Energies are electronic, with no zero-point energy unless they say so. The slab is Ir150, with its lowest 100 atoms held, in a cell of 1.61 nm² by 30 Å, with a dipole correction. Its k-mesh is 2×2 shifted for structures and 3×3 shifted for energies, which are extrapolated from a Gaussian smearing of 0.2 eV. Each energy had a search for lower electronic states. rev-vdW-DF2's also tested for a magnet, and the other methods have spin only where it found one. Wavenumbers are with the slab held still, so by the reduced mass the stretch of a bond to one of its atoms is too low, by up to about half where that atom is much the lighter. Reactants and products are each at their lowest found, and apart, from runs that aren't among those timed here. For a metal complex that any cycle doses, a whole silane, H2, O2, O3 and N2O, that is only among the forms in which it lands from the gas. Atoms count as bonded within 1.22 times the sum of their covalent radii plus 0.1 Å, and hollows of different stacking aren't told apart.", "search": "The learned potential PET-MAD began 36 scans and 80 guesses with the bonds half made, and refined the lowest, which it also tried at 24 other places. Another learned potential climbed from 32 copies of the lowest tops. DFT tried 2 of the lowest paths, and a lower one may exist. Moves between sites and conformers are taken to be faster than the step. One calculator jumped between all these structures, which is the likely cause of any warning on its trajectory's energy.", "known_errors": ["Against 15 barriers of small molecules on Ru, Rh, Ir and NiAl, derived from measurements (three are those of functionals that match molecular beams, one of them RPBE), the mean absolute error was 0.41 eV (46% of the mean size) in rev-vdW-DF2, 0.50 (55%) in r²SCAN+rVV10, 0.35 (39%) in optB88-vdW and 0.16 (18%) in RPBE. On average rev-vdW-DF2 put the 7 from the gas 0.56 eV (77%) too low, the 5 splittings on the surface 0.29 eV (31%) too low and the 3 recombinations 0.28 eV (22%) too high. In rev-vdW-DF2, 29 differences between them of over 0.2 eV (0.87 on average) were 58% off, and 86% had the right sign. So rev-vdW-DF2 missed our pass mark (0.2 eV and 25%, with differences under 50% off and 85% right in sign). RPBE met it. Trends between faces are barely tested. No measured case had a halogen, a precursor or a large ligand, or was on Mo or a silicide.", "In all 26 whole reactions that were checked against tabulated enthalpies (of metal halides, carbonyls and RuO₄), all four methods put the way from the gaseous precursor to the film too far uphill, by a mean 1.6 to 1.9 eV a molecule (47% to 57% of the mean size). Their spread doesn't show this error, and how it's shared among the steps is unknown.", "A random 162 steps were searched again on PET-MAD alone, about three times as hard and from another seed. In rev-vdW-DF2 its top was over 0.1 eV lower (about 14% of a typical barrier) in 24, and that much higher in 11. Only 10 of the lower ones were converged saddles that lead to the products, and those were at most 0.5 eV lower.", "As a test of the program alone, VASP made r²SCAN+rVV10 single points on the same structures for 1099 steps of smaller fragments without spin. Its barriers differed from our DFT code's by a mean 0.004 eV (0.6% of their mean size), and by at most 0.03."], "outcome": "The top is a saddle that was converged on DFT's forces, with a negative curvature along its mode. DFT relaxations from its two sides gave the structures before and after it. Those could stop at 0.05 eV/Å, so either may be a shelf and no true minimum.", "top_above_the_reactants_eV": {"rev-vdW-DF2": 1.45, "r²SCAN+rVV10": 1.63, "optB88-vdW": 1.44, "RPBE": 1.64, "range": "0.20 eV, 13% of their mean size (0.19 eV without RPBE)"}, "reaction_energy_eV": {"rev-vdW-DF2": 0.4, "r²SCAN+rVV10": 0.53, "optB88-vdW": 0.36, "RPBE": -0.01, "range": "0.54 eV, 166% of their mean size (0.17 eV without RPBE)", "signs": "too near zero to tell"}, "rates": {"about": "By transition-state theory, at kT/h over the highest in free energy of the top and the two sides, with no tunnelling, diffusion or count of equivalent paths. Where two fragments meet, a constant is per site, and is to be multiplied by both coverages. The adsorbate's atoms vibrate harmonically on a rigid slab, with imaginary modes and those under 50 cm⁻¹ raised to that, which understates the entropy of what is loosely bound.", "°C": [200, 300, 400], "forward": {"rev-vdW-DF2_zero_point_change_to_the_top_eV": -0.01, "rev-vdW-DF2_prefactor_over_the_top_at_300_°C_per_s": "1.0e+13", "log10_rate_constant_per_s": {"rev-vdW-DF2": [-2.3, 0.4, 2.3], "r²SCAN+rVV10": [-4.2, -1.2, 1.0], "optB88-vdW": [-2.3, 0.4, 2.3], "RPBE": [-4.4, -1.3, 0.8], "range": [2.1, 1.7, 1.5], "range_without_RPBE": [1.9, 1.6, 1.3]}}, "backward": {"rev-vdW-DF2_zero_point_change_to_the_top_eV": -0.01, "rev-vdW-DF2_prefactor_over_the_top_at_300_°C_per_s": "3.1e+11", "log10_rate_constant_per_s": {"rev-vdW-DF2": [0.4, 2.3, 3.7], "r²SCAN+rVV10": [-0.2, 1.9, 3.3], "optB88-vdW": [0.0, 2.0, 3.4], "RPBE": [-6.0, -3.0, -0.8], "range": [6.4, 5.3, 4.5], "range_without_RPBE": [0.6, 0.4, 0.4]}}}, "in_rev-vdW-DF2": {"apart": {"IrCl3*": "Ir to 2 Ir; Cl to 1 Ir (×2)", "Si(CH3)3*": "Si to 1 Ir", "IrCl2*": "Ir to 3 Ir; Cl to 1 Ir", "SiCl(CH3)3*": "Cl to 1 Ir"}, "along_the_path": {"before": {"eV_against_the_top_on_the_structures_mesh": -1.21, "parting_Ir1–Cl3_Å": 2.54, "forming_Cl3–Si9_Å": 3.88, "bonded": "Ir to 3 Ir; Cl to 1 Ir (×3); Si to 1 Ir"}, "top": {"eV_against_the_top_on_the_structures_mesh": 0.0, "parting_Ir1–Cl3_Å": 3.68, "forming_Cl3–Si9_Å": 2.5, "bonded": "Ir to 3 Ir; Cl to 1 Ir (×3)"}, "after": {"eV_against_the_top_on_the_structures_mesh": -0.84, "parting_Ir1–Cl3_Å": 3.42, "forming_Cl3–Si9_Å": 2.17, "bonded": "Ir to 3 Ir; Cl to 1 Ir (×3)"}}, "at_the_top": {"bonds_to_the_slab_Å": {"Ir1–Ir(s)": [2.48, 2.71, 2.74], "Cl2–Ir(s)": [2.56], "Cl3–Ir(s)": [2.36], "Cl4–Ir(s)": [2.54]}, "own_bonds_Å": {"Ir1–Cl2": 2.29, "Ir1–Cl4": 2.29, "Cl3–Si9": 2.5, "C5–Si9": 1.89, "Si9–C10": 1.87, "Si9–C14": 1.89}, "bader_charge_e": -0.34, "bader_charges_e": {"Ir1": 0.29, "Cl2": -0.34, "Cl3": -0.48, "Cl4": -0.34, "C5": -0.7, "Si9": 2.46, "C10": -0.73, "C14": -0.69}, "work_function_eV": {"clean": 5.75, "with_it": 5.0}, "d_band_centre_of_the_bonded_atoms_when_clean_eV": -2.13, "largest_move_of_a_slab_atom_Å": 0.07, "wavenumbers_cm-1": "141i 22 39 48 57 67 70 90 98 111 128 138 151 158 172 183 193 208 223 238 286 288 290 318 586 635 672 681 711 756 803 830 845 1187 1233 1243 1362 1370 1384 1398 1405 1411 2872 2921 2937 2941 2997 3008 3013 3034 3034", "structure_Å": "Ir1 0.00 0.00 2.09; Cl2 2.18 -0.58 2.47; Cl3 0.05 3.67 2.42; Cl4 -2.17 -0.63 2.47; C5 0.15 5.63 4.60; H6 -0.04 4.63 5.02; H7 -0.81 6.03 4.24; H8 0.52 6.29 5.40; Si9 1.41 5.62 3.20; C10 2.96 4.62 3.55; H11 2.85 3.55 3.34; H12 3.81 5.01 2.97; H13 3.18 4.74 4.62; C14 1.87 7.45 3.11; H15 2.18 7.70 4.14; H16 1.02 8.10 2.84; H17 2.72 7.65 2.43; Ir(s) 1.36 1.16 0.02; Ir(s) 0.02 -1.30 -0.02; Ir(s) -1.33 1.16 0.03; Ir(s) 2.76 -1.22 0.07; Ir(s) 0.02 3.54 0.06; Ir(s) -2.73 -1.23 0.07"}}, "notes": ["SiCl(CH3)3* is taken as it lands from the gas, with no full bond from its Si to the slab. A form with one may be much lower, and may be the one in which it lands on another face.", "Whatever has over nine atoms other than H, or touched its own image, is in a wider cell than the rest. Each energy is taken against its own cell's clean slab."], "notes_on_the_results": {"doubts": ["IrCl2* is 0.15 eV higher in rev-vdW-DF2 in the lowest pose found with no bond past the usual limit."]}, "run_times": ["a search for a fragment's poses with the learned potential PET-MAD (154 atoms): 1,670 s on 16 vCPUs (AMD EPYC).", "a search for a step's saddles with the learned potential PET-MAD (167 atoms): 14,169 s on 16 vCPUs (Intel Xeon).", "rev-vdW-DF2 search for a saddle and its ends in our DFT code, with the learned potential PET-MAD choosing the steps, 2 runs (167 atoms): 2,198 to 4,160 s each on 16 vCPUs (AMD EPYC, Intel Xeon).", "rev-vdW-DF2 relaxation of a slab in our DFT code (150 atoms): 177 s on 16 vCPUs (AMD EPYC).", "a run of our DFT code that needed more memory, 2 runs (150 to 167 atoms): 260 to 290 s each on 16 vCPUs (AMD EPYC, Intel Xeon).", "rev-vdW-DF2 single point on a slab in our DFT code, with a search for lower electronic states, 2 runs (150 to 167 atoms): 609 to 962 s each on 32 vCPUs (AMD EPYC).", "r²SCAN+rVV10 single point on a slab in our DFT code, with a search for lower electronic states, 2 runs (150 to 167 atoms): 475 to 1,028 s each on 16 vCPUs (AMD EPYC).", "optB88-vdW single point on a slab in our DFT code, with a search for lower electronic states, 2 runs (150 to 167 atoms): 189 to 288 s each on 16 vCPUs (AMD EPYC).", "RPBE single point on a slab in our DFT code, with a search for lower electronic states, 2 runs (150 to 167 atoms): 123 to 310 s each on 16 vCPUs (AMD EPYC, Intel Xeon).", "rev-vdW-DF2 single point on a slab in our DFT code, with a search for lower electronic states (150 atoms): 111 s on 16 vCPUs (AMD EPYC).", "searches for saddles and their ends with a learned potential, and not DFT (167 atoms): 34 s on one shared H100.", "rev-vdW-DF2 force constants of an adsorbate by finite differences in our DFT code, 3 runs (167 atoms): 2,231 to 2,762 s each on 16 vCPUs (AMD EPYC, Intel Xeon)."]}